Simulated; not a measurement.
{"formula": "PtRhSnO6", "space_group": "P4_2nm", "property": "effective masses", "method": {"name": "r²SCAN without spin–orbit coupling or phonons, as the bare bands' conductivity masses, averaged over each edge's carriers at 300 K", "program": "The DFT code and BoltzTraP2 26.3.1"}, "notes": ["A carrier's mass is the harmonic mean over directions.", "The distance to the next band is the least at one k-point, among the states within 0.1 eV of the edge.", "Spin–orbit coupling on its heavy atoms can change the masses markedly.", "The moments are held in their order, which a real crystal may have lost at 300 K. Another order, even of nearly the same energy, can halve or double a heavy mass.", "Values are capped at 50 mₑ. A heavier mass is only rough, and the interpolation's noise can make it far too light.", "The remaining notes are on the crystal's structure and ground state.", "The magnetic orders were compared without spin–orbit coupling, which is strong on Rh, and can change which is lowest.", "r²SCAN can choose the wrong magnetic order, or give one to a crystal that really has none."], "caution": "Some of these results are doubtful; see the notes after them.", "structure": {"cell": {"a": 4.592, "c": 9.511}, "sites": [["Pt", "2a", 0, 0, 0], ["Rh", "2a", 0, 0, 0.3359], ["Sn", "2a", 0, 0, 0.6669], ["O", "4c", 0.1866, 0.1866, 0.1681], ["O", "4c", 0.1942, 0.1942, 0.4991], ["O", "4c", 0.1967, 0.1967, 0.8362]], "relaxed_in": "r²SCAN", "starting_structure": "a calculated one from the Alexandria database"}, "values": {"electron_mass_mₑ": 9.3, "electron_masses_by_direction_mₑ": {"in the ab plane": 6.6, "along c": "over 50"}, "electron_density_of_states_mass_mₑ": 13, "effective_density_of_conduction_states_at_300_K_per_cm3": 1.2e+21, "distance_to_the_next_conduction_band_of_its_spin_eV": 0.0, "hole_mass_mₑ": 6.7, "hole_masses_by_direction_mₑ": {"in the ab plane": 6.1, "along c": 8.3}, "hole_density_of_states_mass_mₑ": 11, "effective_density_of_valence_states_at_300_K_per_cm3": 9.2e+20, "distance_to_the_next_valence_band_of_its_spin_eV": 0.0}, "ground_state": {"method": "r²SCAN", "program": "dft", "energy_above_hull_meV_per_atom": 48, "magnetic_order": "antiferromagnetic", "kind_of_order_is_decided_in_this_method": false}, "notes_on_the_results": {"notes": ["Electrons: 6.58 mₑ in the ab plane and 50 along c, with a harmonic mean of 9.27. Their density-of-states mass, with all bands and valleys, is 13.1 mₑ. At the edge's own wavevector, the next band of its spin lies 0.05 eV higher. Among the states within 0.1 eV of the edge, that vertical distance falls to zero.", "The gap of these bands, 0.28 eV, is well under HSE06's, 1.42, but HSE06 can overstate the gaps of such compounds, so either may be the nearer.", "The real crystal may be a metal, without these band edges.", "The magnetic cell is twice as large as the crystal's primitive cell. That folds the bands, so the next band can be the same one, brought from another wavevector.", "The remaining notes are on the crystal's structure and ground state.", "The magnetic order is undecided, since the lowest states are too close to rank with confidence.", "The gap depends on the order: in r²SCAN and on the same k-points, another state, with a net moment of 1.0 μB per formula unit, has a gap that is 0.12 eV narrower.", "The ground state's band edges weren't searched for again with spin–orbit coupling, so its gap with that may be too wide.", "Without a U, the gap in r²SCAN of a compound with moments on an open d shell can be several times too narrow."], "on_the_method": {"known_error": "We have no test on magnets or on bands as narrow as its electrons' and holes', whose masses depend strongly on the functional, and whose real carriers often hop as small polarons."}}, "run_times": {"this_property": ["r²SCAN single point with band energies, 7 runs (36 atoms, 100 k-points, spin-polarised): from 27 s (bands at 2 k-points) to 7.3 min (bands at 320 k-points) on 16 vCPUs, summing to 19 min.", "BoltzTraP2, band interpolation and Boltzmann transport (36 atoms, 14 bands, 351 irreducible k-points): 14 s on 4 vCPUs (AMD EPYC).", "Together these used 5.0 vCPU-hours."]}}